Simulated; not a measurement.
{"formula": "CuFe2O4", "space_group": "Imma", "property": "the electronic and static permittivities, Born charges and optical vibrations at Γ", "method": {"name": "the dielectric response, starting from the crystal as relaxed in r²SCANh", "program": "our DFT code", "run_in": "r²SCAN, with HSE06's ε∞", "as_run": ["A magnet's response isn't set up here in r²SCANh, so the crystal was relaxed again in r²SCAN. Its cell is then 0.1% larger, and its gap on the k-mesh is 0.58 eV."], "in_general": "Perturbation theory gives the electronic permittivity and, except in most magnets, the Born charges. Where it can't take the ground state's functional, another stands in. Harmonic vibrations give the ions' part. Against measurements, r²SCAN's electronic permittivity was typically 5% off (HSE06's 2%), at worst 31% high or 66% low, and the top frequency 3%. Across 120 crystals, r²SCAN's static permittivity was typically 4% off below 20, and 21% above. Our DFT code gives the electrons' response and force constants. A repeat uses VASP. Our own scripts take slopes where runs give only forces or Berry phases, impose symmetry and sum rules, find the modes, and apply Gonze and Lee's formulas.", "caveats": ["Our DFT code calculated the vibrations at Γ and the Born charges in r²SCAN, from the forces and the Berry phases with atoms moved, for the relaxed crystal, in its magnetic order. Perturbation theory here doesn't take that functional with spin, so the electronic permittivity is HSE06's, on the same structure. In our tests HSE06's electronic permittivity was 5% below the measured one in MnO, and 7 to 25% below PBEsol+U's in four oxides.", "CuFe₂O₄ is a mostly inverse spinel, cubic when quenched and tetragonal when cooled slowly, with Cu and Fe mixed on the octahedral sites. This is an ordered model of the wholly inverse one, in Imma."]}, "notes": ["A magnet's response isn't set up here in r²SCANh, so the crystal was relaxed again in r²SCAN. Its cell is then 0.1% larger, and its gap on the k-mesh is 0.58 eV.", "Our DFT code calculated the vibrations at Γ and the Born charges in r²SCAN, from the forces and the Berry phases with atoms moved, for the relaxed crystal, in its magnetic order. Perturbation theory here doesn't take that functional with spin, so the electronic permittivity is HSE06's, on the same structure. In our tests HSE06's electronic permittivity was 5% below the measured one in MnO, and 7 to 25% below PBEsol+U's in four oxides."], "values": {"electronic_permittivity": "5.46 (in HSE06, on the structure from r²SCAN)", "static_permittivity": 18.2, "refractive_index": "2.337 (in HSE06, on the structure from r²SCAN)", "birefringence": "0.16 (in HSE06, on the structure from r²SCAN)", "lowest_optical_vibration_at_Γ_in_cm⁻¹": "108 (in r²SCAN)", "highest_vibration_at_Γ_without_the_longitudinal_shift_in_cm⁻¹": "669 (in r²SCAN)", "highest_vibration_at_Γ_with_the_longitudinal_shift_in_cm⁻¹": 731}, "structure": {"cell": {"a": 5.784, "b": 5.742, "c": 8.809}, "sites": [["Cu", "4a", 0, 0, 0], ["Fe", "4c", 0.25, 0.25, 0.25], ["Fe", "4e", 0, 0.25, 0.6102], ["O", "8h", 0, 0.0137, 0.2665], ["O", "8i", 0.2318, 0.25, 0.0149]], "relaxed_in": "r²SCANh", "starting_structure": "a guess, made by putting its elements into the structure of NiFe2O4 from the Materials Project"}, "notes_on_the_results": {"notes": ["Electronic permittivity ε∞, with the ions held: 5.60 along a, 5.76 along b and 5.02 along c, with a mean of 5.46. Well below the gap and above the vibrations, the mean gives a refractive index of 2.337, and the birefringence is 0.160.", "Born charges in e, as means over directions: Cu +1.94 (principal values +1.30, +1.99 and +2.53), Fe1 +4.31 (principal values +3.71, +3.87 and +5.35), Fe2 +3.36, O1 −2.64 (principal values −3.74, −2.70 and −1.48), O2 −2.16 (principal values −3.06, −1.76 and −1.66).", "Static permittivity, with the ions free and the cell held: 24.2 along a, 12.9 along b and 17.6 along c, with a mean of 18.2. Of the 12.8 that the ions add to the mean, 3.31 comes from the vibration at 281 cm⁻¹ (kinetic energy 63% O, 19% Fe and 18% Cu), 2.71 from that at 261 cm⁻¹ (62% O, 28% Fe and 10% Cu) and 1.12 from that at 314 cm⁻¹ (55% Fe, 32% O and 12% Cu). The lowest vibration that adds 0.1 or more is at 120 cm⁻¹ (79% Fe and 17% Cu), and adds 0.79. The polar vibrations' mean frequency, weighted by what each adds and taken over inverse squares, is 250 cm⁻¹.", "Optical vibrations at Γ, without the longitudinal shift, run from 108 to 669 cm⁻¹, and number 39. The lowest one's kinetic energy is 81% Cu and 14% Fe, and the highest one's 99% O. With the field that a long polar wave brings, the highest frequency in any direction is 731 cm⁻¹, and that vibration's kinetic energy is 78% O and 20% Fe.", "For comparison, the crystal was relaxed again and calculated wholly in PBEsol, with a U of 7 eV on Cu and 3.5 eV on Fe. Its volume there is 0.7% larger. That gives a mean electronic permittivity of 7.59 and a static one of 17.6, with the lowest vibration at 105 cm⁻¹."]}, "run_times": {"this_calculation": ["Our DFT code, r²SCAN single point, 2 runs (14 atoms, spin-polarised): 11 s (72 k-points) and 43 s (245 k-points) on 4 vCPUs (Intel Xeon).", "Our DFT code, r²SCAN single point (14 atoms, 384 k-points, spin-polarised): 9 s on 16 vCPUs (AMD EPYC).", "Our DFT code, r²SCAN relaxation (14 atoms, 5×5×5 k-mesh, spin-polarised, 6 steps): 9 s on 16 vCPUs (AMD EPYC).", "Our DFT code, r²SCAN single point with band energies, 2 runs (14 atoms, 245 k-points, spin-polarised): 10 s (bands at 19 k-points) and 16 s (bands at 143 k-points) on 16 vCPUs.", "Our DFT code, r²SCAN finite-difference Γ-point phonons with their ground state (14 atoms, 245 k-points, spin-polarised): 10 min on 16 vCPUs (Intel Xeon).", "Our DFT code, r²SCAN single point with Berry-phase polarisation, 16 runs (14 atoms, 7×7×7 k-mesh, spin-polarised): 45 s to 3.3 min each on 16 vCPUs, summing to 30 min.", "Our DFT code, HSE06 single point (14 atoms, 72 k-points, spin-polarised): 20 s on 16 vCPUs (AMD EPYC).", "Our DFT code, HSE06 DFPT permittivity and Born charges with their ground state (14 atoms, 72 k-points, spin-polarised): 7.2 h on 32 vCPUs (Intel Xeon).", "Our DFT code, PBEsol+U single point, 5 runs (14 atoms, spin-polarised): from 9 s (48 k-points, light settings) to 35 s (245 k-points) on 4 vCPUs (Intel Xeon), summing to 93 s.", "Our DFT code, PBEsol+U search for the lowest filling of the orbitals, 2 runs (14 atoms, 16 k-points, spin-polarised, light settings): 4 to 12 s each on 4 vCPUs.", "Our DFT code, PBEsol+U relaxation (14 atoms, 72 k-points, spin-polarised, 5 steps): 35 s on 4 vCPUs (Intel Xeon).", "Our DFT code, PBEsol+U single point with band energies (14 atoms, 245 k-points, bands at 94 k-points, spin-polarised): 13 s on 16 vCPUs (Intel Xeon).", "Our DFT code, PBEsol+U single point with band energies, 2 runs (14 atoms, 245 k-points, spin-polarised): 25 s (bands at 12 k-points) and 29 s (bands at 15 k-points) on 4 vCPUs (Intel Xeon).", "Our DFT code, PBEsol+U DFPT Γ-point phonons, permittivity and Born charges with their ground state (14 atoms, 5×5×5 k-mesh, 6×6×6 k-mesh for the field's response in a reduced basis, spin-polarised): 5.6 min on 16 vCPUs (AMD EPYC).", "Together these used 244 vCPU-hours."]}}